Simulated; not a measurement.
{"formula": "ZrAl", "space_group": "Cmcm", "property": "electric field gradients and quadrupole couplings", "method": {"name": "r²SCAN", "program": "dft", "known_error": "In our tests on 74 crystals, 83 quadrupole couplings of various elements lay typically 10% from the measured ones, and within 25% four times in five, though small ones can be far off."}, "notes": ["The gradients are for atoms at rest. Vzz is the tensor's principal value of largest size. A coupling is the size of eQVzz/h, for the isotope's tabulated quadrupole moment Q (Stone, IAEA, INDC(NDS)-0833, 2021).", "The remaining notes are on the crystal's structure and ground state.", "A crystal with this formula and space group has been made, but this one began from another, predicted structure, and needn't have the same arrangement of atoms."], "caution": "Some of these results are doubtful; see the notes after them.", "values": {"sites": {"Zr": {"Vzz_1e21_V_per_m2": -8.36, "asymmetry": 0.58, "isotope": "91Zr", "quadrupole_coupling_size_MHz": 35.6, "highest_NQR_line_MHz": 10.1}, "Al": {"Vzz_1e21_V_per_m2": 2.06, "asymmetry": 0.28, "Vzz_axis": "along a", "isotope": "27Al", "quadrupole_coupling_size_MHz": 7.3, "highest_NQR_line_MHz": 2.16}}}, "structure": {"cell": {"a": 3.369, "b": 10.904, "c": 4.274}, "sites": [["Zr", "4c", 0, 0.1592, 0.25], ["Al", "4c", 0, 0.4289, 0.25]], "relaxed_in": "r²SCAN", "starting_structure": "a guess, made by putting other elements into a known structure and scaling its cell"}, "ground_state": {"method": "r²SCAN", "program": "dft", "energy_above_hull_meV_per_atom": 22, "magnetic_order": "none"}, "notes_on_the_results": {"notes": ["By Löwdin's projections, Al's p orbital along the axis of Vzz holds 0.76 electrons, and the two across it 0.83 each on average. These counts move charge from anions to cations, so they compare only between sites with like neighbours, and to about 0.03 electron. In our tests an imbalance of under 0.2 electron followed the gradient poorly.", "At Zr, a coarser mesh of k-points may change the gradient by up to a quarter, or by 0.04 × 10²¹ V/m² where it is small.", "The remaining notes are on the crystal's structure and ground state.", "The crystal's relaxation moved far from the starting structure.", "Learned potentials relaxed some other structures of this formula and put them higher, and DFT didn't calculate them, so one may still be lower."]}, "run_times": {"this_property": ["r²SCAN single point with electric field gradients, 2 runs (4 atoms): 5 s (4,992 k-points) and 14 s (13,068 k-points) on 16 vCPUs (AMD EPYC).", "r²SCAN single point (4 atoms, 2,560 k-points): 8 s on 4 vCPUs (AMD EPYC).", "Together these used 5.6 vCPU-minutes."]}}